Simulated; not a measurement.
{"material": "amorphous Co₆₂P₂₄B₁₄", "nominal_atomic_percent": {"B": 14.0, "Co": 62.0, "P": 24.0}, "how_its_cells_were_made": "The learned potential PET-OMat-S 1.0 cooled 4 melts of about 100 atoms (starting temperature 2300 to 2500 K) at 63 to 69 K/ps, with its pressure corrected to DFT's, to 45% of their starting temperature, and then to 300 K in a few ps. VASP, in r²SCAN at one k-point, with collinear spin from a ferromagnetic start, then relaxed each glass's atoms and volume at 0 K. So fast a quench leaves more disorder than a real glass has, and the composition may really crystallise or unmix.", "cell": "Number 1 of 4. One cell's values scatter about the glass's.", "atoms_in_the_cell": {"B": 14, "Co": 62, "P": 24}, "structure": {"method": "A learned potential's quench, relaxed in r²SCAN by VASP.", "cubic_cell_side_angstrom": 10.067, "positions_angstrom": {"B": [[3.4, 7.45, 1.89], [9.42, 2.14, 9.73], [7.46, 3.83, 8.27], [8.5, 6.51, 5.23], [5.15, 0.06, 9.41], [9.91, 4.11, 2.95], [2.83, 3.53, 6.81], [2.83, 8.78, 6.59], [4.61, 3.13, 0.14], [0.66, 3.29, 0.06], [4.67, 6.77, 5.11], [2.56, 3.24, 10.03], [0.0, 1.66, 8.08], [4.24, 7.12, 3.43]], "Co": [[3.01, 7.27, 9.98], [7.78, 3.0, 6.03], [3.37, 2.6, 1.63], [9.66, 9.95, 8.97], [3.67, 4.94, 0.72], [7.72, 6.51, 3.35], [8.27, 5.35, 7.07], [9.55, 2.38, 4.22], [8.02, 0.97, 0.5], [5.82, 2.5, 8.7], [3.55, 9.01, 3.23], [1.81, 8.94, 1.48], [1.77, 2.52, 5.53], [3.59, 9.19, 8.45], [9.55, 3.75, 8.49], [3.59, 5.44, 6.33], [5.28, 6.67, 1.71], [1.44, 4.07, 1.73], [0.42, 7.22, 9.97], [5.66, 3.73, 1.75], [4.6, 7.58, 7.01], [1.52, 0.28, 7.53], [7.73, 3.41, 0.18], [1.34, 1.2, 0.34], [2.15, 7.09, 7.59], [7.93, 4.01, 2.98], [5.47, 1.3, 0.95], [5.95, 4.37, 7.0], [8.28, 8.63, 0.63], [9.52, 4.81, 4.84], [8.23, 5.82, 9.65], [1.7, 2.69, 8.27], [1.17, 4.68, 6.79], [7.16, 0.1, 2.74], [2.8, 7.48, 5.08], [0.8, 9.21, 5.23], [6.92, 0.58, 5.29], [5.95, 8.13, 9.28], [9.44, 8.61, 2.94], [9.39, 0.93, 6.29], [8.41, 7.72, 8.16], [5.81, 4.96, 9.51], [4.32, 9.07, 0.82], [3.61, 1.39, 9.47], [0.43, 6.14, 2.88], [4.39, 9.68, 5.59], [2.95, 5.61, 3.22], [3.66, 1.6, 7.12], [4.26, 3.33, 5.47], [8.32, 8.46, 5.41], [5.84, 0.19, 7.6], [6.06, 2.56, 3.98], [1.62, 4.99, 9.36], [6.55, 6.61, 5.8], [8.03, 1.75, 8.23], [5.41, 5.34, 3.92], [3.45, 1.47, 3.86], [0.96, 0.57, 3.09], [3.84, 3.89, 8.45], [5.86, 8.2, 3.86], [0.06, 6.91, 6.26], [9.64, 2.47, 1.67]], "P": [[1.46, 2.67, 3.33], [5.81, 2.09, 6.45], [3.17, 0.55, 1.79], [8.94, 6.82, 1.51], [7.27, 2.19, 2.08], [6.34, 8.75, 6.15], [7.43, 9.72, 8.94], [3.95, 6.02, 8.53], [7.23, 4.73, 4.94], [4.12, 3.69, 3.33], [1.62, 9.03, 9.37], [5.33, 0.34, 3.78], [1.4, 8.13, 3.49], [9.89, 3.07, 6.35], [6.53, 6.41, 8.0], [0.01, 5.98, 8.25], [2.42, 0.48, 5.49], [9.74, 8.94, 7.01], [8.91, 0.25, 4.22], [1.8, 6.13, 1.27], [6.32, 8.56, 1.53], [1.54, 5.73, 4.95], [7.05, 5.37, 1.42], [9.77, 0.04, 1.34]]}}, "density": {"method": "The volume that VASP's r²SCAN gave after the learned potential's quench.", "known_error": "Against 31 measured amorphous metals it was 3% high on average, and its root-mean-square error in a change was 9%.", "g_per_cm3": 7.4}}